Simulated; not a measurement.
{"formula": "MgV2O5", "space_group": "Cmcm", "property": "magnetic ordering temperature, exchange couplings and magnons", "method": {"name": "r²SCAN+U (U = 1 eV on V) fit to collinear orders' energies, with a classical Monte Carlo", "program": "The DFT code and UppASD 6.0.2", "known_error": "On oxides and fluorides with a U it was mostly too low, and came within a quarter of the measured ordering temperature for 7 of 9 in our first test but only 1 of 11 in a second, where it gave 0.1 to 2 times the measured one, and it was far too high for a ferromagnetic iodide."}, "notes": ["These values belong to the calculated collinear order, which may well not be the real one, and another order would have others.", "The couplings are from the energies of collinear orders, with the relaxed crystal held. 13 runs were made, in cells of up to 32 atoms. The k-meshes have 24 to 48 points.", "The model leaves out anisotropy, which can hold a collinear order against a small gain.", "The Curie–Weiss temperature is much rougher than an ordering temperature, and can have the wrong sign where couplings compete.", "A coupling's neighbours are the number of such pairs that an atom of its first site has, on average.", "With the same couplings, quantum spins S would have mean-field and Curie–Weiss temperatures (S + 1)/S times as large as these classical ones.", "With a U the couplings and magnons may still be too strong. Classical spins order too low, which can hide that in the temperature.", "The remaining notes are on the crystal's structure and ground state.", "r²SCAN+U can choose the wrong magnetic order, or give one to a crystal that really has none.", "A U can give moments to a compound with one d electron that really has none, as it does the metal SrVO₃, and VO₂, whose ions really pair."], "caution": "Some of these results are doubtful; see the notes after them.", "structure": {"cell": {"a": 3.672, "b": 9.989, "c": 11.024}, "sites": [["Mg", "4c", 0, 0.1111, 0.25], ["V", "8f", 0, 0.1999, 0.5972], ["O", "4c", 0, 0.6981, 0.25], ["O", "8f", 0, 0.041, 0.6274], ["O", "8f", 0, 0.2361, 0.0779]], "relaxed_in": "r²SCAN+U (U = 1 eV on V)", "starting_structure": "a calculated one from the Materials Project"}, "values": {"neel_temperature_K": null, "mean_field_temperature_K": null, "curie_weiss_temperature_K": -1.8, "model_keeps_the_order": false, "magnon_bandwidth_meV": null, "mean_spins_with_what_they_induce_μB": {"V": 1.0}, "chief_couplings": [{"pair": "V–V", "distance_Å": 2.99, "neighbours": 2, "spins": "half opposed", "J_meV": 3.95}, {"pair": "V–V", "distance_Å": 3.37, "neighbours": 1, "spins": "opposed", "J_meV": -1.9}, {"pair": "V–V", "distance_Å": 3.67, "neighbours": 2, "spins": "opposed", "J_meV": -2.89}, {"pair": "V–V", "distance_Å": 4.98, "neighbours": 2, "spins": "parallel", "J_meV": -0.57}, {"pair": "V–V", "distance_Å": 5.32, "neighbours": 4, "spins": "half opposed", "J_meV": 0.11}]}, "measured": ["Measurements find no magnetic order, down to 2.5 K, by muon spin rotation (quoted by Johnston et al., arXiv:cond-mat/0001147, 2000)."], "ground_state": {"method": "r²SCAN+U", "program": "dft", "energy_above_hull_meV_per_atom": 20, "magnetic_order": "antiferromagnetic"}, "notes_on_the_results": {"notes": ["They are fitted to E = −Σ J e·e over pairs of unit vectors, so a positive J favours parallel spins. There are 7 couplings, out to 5.8 Å, which take in those of longer bonds. Of the couplings, 2 are too small to tell from none, and taken as none. The fit misses the energies by 0.05 meV per spin, where those energies span 11 meV per spin.", "All of one atom's couplings add up to: V +6.55 meV. In such a sum each counts as positive where it favours this order. In the model, parallel spins lie 3.5 meV per spin above this order, with the structure held.", "Cooled in UppASD, the model ends in a spiral or canted state, 0.94 meV per spin below this order. That gain is 22.3% of the cooled state's energy. In that state the V–V pairs at 2.99 Å that are opposed in this order have a mean cosine of +0.43, and the V–V pairs at 2.99 Å that are parallel in this order have a mean cosine of +0.43.", "In a classical Monte Carlo (UppASD) the cooled state orders at 11 K, against 32 K in mean field. Since that state isn't the collinear order that was calculated, neither of its temperatures is given as a value."]}, "run_times": {"this_property": ["r²SCAN+U single point, 5 runs (32 atoms, 24 k-points, spin-polarised): 10 to 39 s each on 16 vCPUs, summing to 97 s.", "r²SCAN+U single point, 8 runs (spin-polarised): from 22 s (16 atoms, 48 k-points) to 82 s (32 atoms, 24 k-points) on 4 vCPUs, summing to 5.5 min.", "UppASD, classical Heisenberg Monte Carlo temperature scan with the model's ground state (8 spins and 44 couplings per cell, supercells of some thousands of spins): 19 s on 16 vCPUs (Intel Xeon).", "Together these used 53 vCPU-minutes."]}}